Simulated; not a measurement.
{"formula": "InBF4", "space_group": "Pmn2_1", "property": "second-order optical susceptibility", "method": {"name": "r²SCAN perturbation theory to third order, for the electrons at low frequency with the ions held", "program": "The DFT code, with our own scripts for the figures over directions", "known_error": "In our tests on 17 crystals with gaps over 1.5 eV in r²SCAN, a main entry was typically 15% from the one measured with infrared light and at worst 3 times it, in NaNO₂, and small entries were far rougher."}, "notes": ["The response has local fields but no excitons, and keeps r²SCAN's own gap, which is about 4.7 eV on its k-mesh, though a mesh can miss the band edges.", "d is half of χ⁽²⁾, in Voigt's notation with x, y and z along a, b and c. Symmetry, and Kleinman's at low frequency, gives the entries that aren't listed, and all change sign in the inverted crystal.", "A powder's d is Kurtz and Perry's root mean square over orientations, which ignores phase matching. The largest d is a size, without its sign.", "Miller's ratio is the powder's d over the cube of the mean linear susceptibility.", "The remaining notes are on the crystal's structure and ground state.", "The gap of a halide in r²SCAN is typically 25 to 35% too narrow, by our tests."], "caution": "Some of these results are doubtful; see the notes after them.", "values": {"powder_d_pm_per_V": 0.8, "largest_d_with_pump_and_harmonic_polarised_alike_pm_per_V": 1.13, "light_polarised_for_that_d": "at θ = 47° from z and φ = 0° from x", "d_pm_per_V": {"d31": -0.83, "d33": -0.7, "d32": -0.47}, "refractive_indices_for_light_polarised": {"along a": 1.542, "along b": 1.53, "along c": 1.54}, "miller_ratio_pm_per_V": 0.313}, "structure": {"cell": {"a": 7.422, "b": 4.93, "c": 5.549}, "sites": [["In", "2a", 0, 0.2851, 0], ["B", "2a", 0, 0.7568, 0.5025], ["F", "2a", 0, 0.4744, 0.5361], ["F", "2a", 0, 0.8783, 0.7328], ["F", "4b", 0.1533, 0.8361, 0.3737]], "relaxed_in": "r²SCAN", "starting_structure": "a calculated one from the Alexandria database"}, "ground_state": {"method": "r²SCAN", "program": "dft", "energy_above_hull_meV_per_atom": 16, "magnetic_order": "none"}, "notes_on_the_results": {"notes": ["A polar vibration, at 20 cm⁻¹, is too near zero to tell whether the crystal would distort.", "The remaining notes are on the crystal's structure and ground state.", "The crystal's relaxation moved far from the starting structure.", "The crystal lies 16 meV per atom above another structure of this formula, a measured one (COD 1511123) in space group Pnma."]}, "run_times": {"this_property": ["r²SCAN DFPT Raman tensors and χ⁽²⁾ with their ground state (12 atoms, 36 k-points, 100-point k-mesh for the density and further k-points of its own for the field's response): 50 s on 16 vCPUs (Intel Xeon)."]}}